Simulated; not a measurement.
{"formula": "YC2", "space_group": "I4/mmm", "property": "relaxed structure and formation energy", "method": {"name": "r²SCAN", "program": "dft", "known_error": "On alloys and other crystals with few anions or none in our tests, it missed measured formation enthalpies by 0.05 eV per atom and volumes by 1.5% on average. Its competing phases and elements may have used any of our builds. Put on one zero, their energies agreed within 0.13 meV per atom in nine of ten, but about one magnetic run in fifty ended in another state."}, "notes": ["A learned potential took the relaxation's first steps, and DFT finished it. No distortion of lower symmetry was looked for, except any that an order of spins or orbitals brings, so the crystal may be unstable against one.", "The hull is built from a list of measured and predicted phases of these elements, in the same method. Most of those were relaxed by a learned potential and then loosely by DFT, which in a few left the potential's cell as it was.", "In our tests the cohesive energies of 22 transition metals missed by 0.4 eV per atom on average, and a compound carries its elements' errors in proportion.", "The states at the Fermi level are averaged over about 0.1 eV.", "The formation energy is relative to hcp Y (ferromagnetic in r²SCAN, unlike the real metal; the moments lower that metal by about 40 meV per Y atom) and graphite.", "A real form can lie above another if it is made at high pressure or temperature. DFT can also misrank two forms, as r²SCAN puts rutile above anatase, and hcp Co above bcc."], "structure": {"cell": {"a": 3.676, "c": 6.186}, "sites": [["Y", "2a", 0, 0, 0], ["C", "4e", 0, 0, 0.3955]], "relaxed_in": "r²SCAN", "before_relaxation": {"source": "a measured one from the Crystallography Open Database", "space_group": "I4/mmm", "cell": {"a": 3.677, "c": 6.188}, "sites": [["Y", "2a", 0, 0, 0], ["C", "4e", 0, 0, 0.3951]]}}, "values": {"formation_energy_eV_per_atom": -0.36, "energy_above_hull_meV_per_atom": 53, "cohesive_energy_eV_per_atom": 6.81, "band_gap_eV": 0.0, "states_at_fermi_level_per_eV_per_atom": 0.25, "unenhanced_sommerfeld_coefficient_mJ_per_K2_per_mol_of_atoms": 0.58, "density_g_per_cm3": 4.49, "volume_Å3_per_atom": 13.93, "magnetic_order": "none", "dimensions_of_bonding": 3, "is_polar": false, "nearest_neighbours_Å": {"C–C": 1.29, "Y–C": 2.45}, "neighbours": {"Y": "10 C (2 at 2.45 and 8 at 2.68 Å) and 4 Y at 3.68 Å", "C": "1 C at 1.29 Å and 5 Y (1 at 2.45 and 4 at 2.68 Å)"}, "lowest_mixture_of_other_formulas": [{"formula": "Y4C7", "space_group": "P2_1/c", "share_of_atoms": 0.917, "formation_energy_eV_per_atom": -0.451, "structure_is_from": "the Materials Project"}, {"formula": "C", "share_of_atoms": 0.083}], "energy_above_that_mixture_meV_per_atom": 53}, "measured": ["Measured at an unlisted temperature: a = 3.677 Å and c = 6.188 Å (Yosida, Journal of Applied Physics 92, 5494, 2002; COD 1532420). The relaxed volume is 0.1% smaller. In the measured cell, the relaxed fractional coordinates put every atom within 0.01 Å of its measured place.", "The measured enthalpy of formation is −0.314 ± 0.059 eV per atom, at 298 K, by Knudsen effusion mass spectrometry, taken here to be of the form with space group I4/mmm (Kohl and Stearns, NASA Technical Note D-5646, 1970).", "The measured superconducting critical temperature is 4.02 K, at the onset of a sharp transition, on a heat-treated sample (quoted by Kremer et al., arXiv:cond-mat/0701702, 2007).", "The measured Sommerfeld coefficient is 2.79 mJ/K² per mole of formula units, by heat capacity (quoted by Tütüncü and Srivastava, Journal of Applied Physics, 2015).", "A measured enthalpy of formation is usually for about 298 K, and from the elements in their standard states. It includes zero-point motion and the heat that the compound and its elements take up from 0 K, which a calculated formation energy leaves out.", "Measured: Sommerfeld coefficient 0.93 mJ/(K² mol of atoms) (by heat capacity).", "Measured: band gap 0 eV (CaC2 type (C11a), body-centred tetragonal, a metal, no gap).", "Measured: cohesive energy 6.81 eV per atom (tetragonal, atomization energy from thermochemical data at 298 K).", "Measured: density 4.53 g/cm³ (tetragonal).", "Measured: density 4.53 g/cm³ (tetragonal, theoretical).", "Measured: density 4.528 g/cm³ (CaC2 type).", "Measured: formation enthalpy -27 kcal/mol (298 K).", "Measured: formation enthalpy -26 kcal/mol, or -0.376 eV/atom (298.15 K).", "Measured: formation enthalpy -113 kJ/mol (tetragonal, 298 K).", "Measured: volume 13.95 Å³/atom (diffraction)."], "notes_on_the_results": {"notes": ["Through its 10 C, Y shares faces with 4 Y, and edges with 12 Y.", "Another structure of this formula, one from OQMD in space group C2/m, lies 20 meV per atom below the crystal. That structure has a formation energy of −0.381 eV per atom and 13.2 Å³ per atom, and is listed with 6 atoms in its primitive cell. On its own mesh of k-points, that structure's gap is zero in r²SCAN.", "The relaxed crystal is itself among the listed phases, one from the Materials Project, and the Materials Project or the COD lists a sample in its space group.", "No lower state came from starting with parallel spins."]}, "run_times": {"relaxation_and_ground_state": ["r²SCAN single point, 4 runs (3 atoms): from 3 s (200 k-points, spin-polarised) to 8 s (800 k-points, spin-polarised, light settings) on 4 vCPUs, summing to 17 s.", "r²SCAN relaxation (3 atoms, 864 k-points, 5 steps): 4 s on 4 vCPUs (AMD EPYC).", "r²SCAN relaxation (3 atoms, 5,488 k-points, 5 steps): 5 s on 16 vCPUs (AMD EPYC).", "r²SCAN single point with band energies (3 atoms, 1,024 k-points, bands at 463 k-points): 13 s on 4 vCPUs (Intel Xeon).", "Together these used 3.6 vCPU-minutes."]}}